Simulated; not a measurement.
{"material": "Ni₄B₃ on AlN(10-10)", "family": "contacts to nitride semiconductors", "design": {"semiconductor": "AlN", "face": "(10-10)", "contact": "Ni4B3"}, "name": "Ni₄B₃ on AlN(10-10)", "semiconductor": "AlN", "semiconductor_face": "(10-10)", "contact": "Ni4B3", "contact_structure": "relaxed from COD 1510942", "contact_space_group": "C2/c", "spin": "none, so any magnetic order is left out", "terminating_element": null, "segregated_element": null, "method": "Periodic cells of alternating semiconductor and contact, each with two interfaces and its own orientation of the contact, which takes the strain. The learned potential PET-MAD chose each cell's endings and arrangement. Our DFT code then relaxed all but the semiconductor's middle in r²SCAN (PAW, 480 eV). A barrier joins r²SCAN's Fermi level to the bulk's HSE06 band edges through the electrostatic potential in that middle, with spin–orbit coupling in the valence edge. It and the interface energy are means of the cell's two interfaces. The interface energy is against the bulk semiconductor and the strained contact, whose strain energy is the learned potential's, at the chemical potentials given, which are in the middle of any range that is left free, and against the pure element for any added atoms. That with no reservoir has each cell at the potentials that favour it least, of those that the two crystals allow. A relaxation has settled once its forces are under 0.12 eV/Å and the next step promises under 0.03 eV, or once they are under 0.35 eV/Å and two steps have gained under 0.03 eV.", "check_against_measurements": {"summary": "This method failed its comparison with measurements on such contacts. Against published electron barriers of 13 contacts on GaN and AlN, it was 1.16 eV off (root mean square), though studies of n-type and p-type layers differ by more than that among themselves. Within one study, the difference between two contacts was 1.00 eV off, which is worse than the 0.42 eV of predicting none. AlGaN₂, BN, most compounds and interface energies are unchecked. That comparison came before the search was made to favour stoichiometric faces, and a rerun of most of its cases was still worse than predicting none. The calculated gaps of GaN and AlN are 3.15 and 5.61 eV, against a measured 3.43 (Liu et al., MRS Proceedings) and 6.02 (Physical Review B 82, 075208, 2010). So these values are this method's, and aren't known to be a real contact's.", "properties": {}}, "notes": ["every interface is clean and at 0 K; the search lets the outer 3 to 4 Å of each crystal mix, which for a reactive metal can take up most or all of the contact, as that may be only 11 Å thick", "the search is short and can miss the lowest arrangement, and the barriers have no image lowering or band bending", "the k-mesh is shifted to leave out the zone's centre, so states at a band's very edge aren't sampled; a negative barrier means that the Fermi level lies in the band, and its size is rough", "VASP supplied the band edges' small steps from the k-mesh to the true extrema, and the spin–orbit shift", "in choosing the cells, any more or less N than a stoichiometric face has was priced at whichever end of the semiconductor's range of chemical potentials favours it least"], "electron_barrier_eV": 2.61, "hole_barrier_eV": 3.0, "hse06_band_gap_eV": 5.61, "interface_energy_J_per_m2": 2.13, "interface_energy_with_no_reservoir_J_per_m2": 2.2, "values_are": "means over the cells", "cells_without_a_result": 0, "barrier_standard_error_eV": 0.28, "barrier_standard_error_is": "from these cells' scatter", "chemical_potentials_against_the_elements_eV": {"Al": -1.63, "N": -1.63, "Ni": -0.24, "B": -0.33}, "cells": [{"contact_face": "(001)", "contact_strains_percent": [2.5, -1.4], "area_angstrom2": 30.9, "formula": "Al36B22N36Ni28", "electron_barrier_eV": 2.32, "hole_barrier_eV": 3.28, "interface_energy_J_per_m2": 1.94, "k_mesh": [6, 4, 1], "largest_force_eV_per_angstrom": 0.088, "relaxation_settled": true, "thickest_mixed_layer_angstrom": 0.0, "contact_atoms": 50, "contact_atoms_over_3.6_angstrom_from_the_semiconductors": 32, "structure_from_the_learned_potential": {"lattice_angstrom": [[0.0, 4.974, 0.0], [-6.212, 0.0, 0.0], [-1.019, -0.023, 38.188]], "species": ["Ni", "Ni", "B", "B", "Ni", "Ni", "B", "B", "Ni", "Ni", "Ni", "Ni", "B", "B", "Al", "Al", "N", "N", "N", "N", "Al", "Al", "Al", "Al", "N", "N", "N", "N", "Al", "Al", "Al", "N", "Al", "N", "Al", "N", "Al", "N", "Al", "N", "Al", "N", "Al", "N", "Al", "N", "Al", "N", "Al", "N", "Al", "N", "Al", "N", "Al", "N", "Al", "N", "Al", "N", "Al", "N", "Al", "N", "Al", "N", "Al", "N", "Al", "N", "Al", "Al", "N", "N", "N", "N", "Al", "Al", "Al", "Al", "N", "N", "N", "N", "Al", "Al", "B", "B", "Ni", "Ni", "Ni", "Ni", "B", "B", "Ni", "Ni", "B", "B", "Ni", "Ni", "B", "B", "Ni", "Ni", "Ni", "Ni", "B", "B", "Ni", "Ni", "B", "B", "Ni", "Ni", "B", "B", "Ni", "Ni", "Ni", "Ni", "B", "B"], "cartesian_positions_angstrom": [[-5.346, 3.0, -15.669], [-2.222, 0.495, -15.588], [-0.994, 2.212, -15.284], [-4.098, 4.708, -15.255], [-2.895, 2.985, -14.97], [-5.952, 0.507, -14.979], [-5.949, 2.174, -13.89], [-2.887, 4.703, -13.745], [-1.038, 3.871, -13.745], [-4.079, 1.319, -13.527], [-4.725, 3.799, -13.466], [-1.598, 1.41, -13.343], [-2.993, 2.815, -12.629], [-0.087, 2.809, -12.389], [-3.124, 0.074, -11.352], [-0.021, 5.014, -11.337], [-3.076, 3.135, -11.176], [-0.003, 3.107, -11.001], [-4.673, 0.611, -10.384], [-1.57, 0.596, -10.366], [-4.619, 2.484, -10.266], [-1.579, 2.468, -10.231], [-4.661, 4.979, -8.539], [-1.559, 4.972, -8.525], [-4.644, 3.083, -8.512], [-1.564, 3.08, -8.49], [-6.214, 0.595, -7.649], [-3.112, 0.597, -7.644], [-6.207, 2.493, -7.609], [-3.108, 2.492, -7.589], [0.001, 0.014, -5.828], [0.002, 3.088, -5.837], [-3.107, 0.014, -5.824], [-3.107, 3.09, -5.825], [-1.553, 2.501, -4.931], [-1.553, 0.602, -4.931], [-4.659, 2.501, -4.931], [-4.659, 0.602, -4.931], [-4.659, 0.014, -3.138], [-4.659, 3.089, -3.138], [-1.553, 0.014, -3.138], [-1.553, 3.089, -3.138], [0.0, 2.501, -2.242], [0.0, 0.602, -2.242], [-3.106, 2.501, -2.242], [-3.106, 0.602, -2.242], [-3.106, 0.014, -0.448], [-3.106, 3.089, -0.448], [0.0, 0.014, -0.448], [0.0, 3.089, -0.448], [-4.659, 2.501, 0.448], [-4.659, 0.602, 0.448], [-1.553, 2.501, 0.448], [-1.553, 0.602, 0.448], [-1.553, 0.014, 2.242], [-1.553, 3.089, 2.242], [-4.659, 0.014, 2.242], [-4.659, 3.089, 2.242], [-3.106, 2.501, 3.138], [-3.106, 0.602, 3.138], [0.0, 2.501, 3.138], [0.0, 0.602, 3.138], [0.0, 0.014, 4.931], [0.0, 3.089, 4.931], [-3.106, 0.014, 4.931], [-3.106, 3.089, 4.931], [-1.551, 2.501, 5.824], [-1.552, 0.604, 5.825], [-4.659, 2.501, 5.827], [-4.661, 0.602, 5.836], [-1.55, 4.98, 7.59], [-4.664, 4.982, 7.609], [-1.547, 3.085, 7.644], [-4.657, 3.083, 7.649], [-3.096, 0.595, 8.489], [-0.015, 0.598, 8.513], [-3.1, 2.487, 8.524], [-6.208, 2.495, 8.539], [-3.08, 4.957, 10.23], [-0.04, 4.973, 10.267], [-3.088, 3.084, 10.362], [-6.195, 3.099, 10.386], [-4.656, 0.625, 11.004], [-1.583, 0.649, 11.18], [-4.634, 2.536, 11.342], [-1.535, 2.564, 11.353], [-4.564, 0.313, 12.387], [-1.671, 0.314, 12.627], [-3.069, 3.882, 13.342], [-6.154, 1.298, 13.463], [-0.59, 3.79, 13.525], [-3.63, 1.369, 13.75], [-1.782, 2.205, 13.749], [-4.931, 4.644, 13.883], [-4.929, 2.98, 14.979], [-1.771, 0.482, 14.965], [-0.57, 2.205, 15.255], [-3.676, 4.684, 15.283], [-2.446, 2.967, 15.588], [-5.535, 0.495, 15.665], [-5.58, 2.236, 16.732], [-2.467, 4.71, 16.709], [-3.719, 1.356, 17.15], [-0.623, 3.838, 17.142], [-4.324, 3.875, 17.246], [-1.222, 1.393, 17.229], [-2.478, 2.994, 17.644], [-5.582, 0.508, 17.67], [-5.618, 2.224, 18.776], [-2.514, 4.711, 18.771], [-4.391, 0.506, 19.097], [-1.293, 2.993, 19.083], [-3.167, 2.223, 19.415], [-0.063, 4.71, 19.41], [-0.104, 2.992, 20.514], [-3.207, 0.503, 20.541], [-4.462, 3.874, 20.956], [-1.36, 1.383, 20.942], [-5.06, 1.346, 21.043], [-1.965, 3.838, 21.032], [-3.218, 2.219, 21.476], [-0.106, 4.721, 21.454]]}, "structure_relaxed_in_r2scan": {"lattice_angstrom": [[0.0, 4.974, 0.0], [-6.212, 0.0, 0.0], [-1.053, 0.022, 38.146]], "species": ["Ni", "Ni", "B", "B", "Ni", "Ni", "B", "B", "Ni", "Ni", "Ni", "Ni", "B", "B", "Al", "Al", "N", "N", "N", "N", "Al", "Al", "Al", "Al", "N", "N", "N", "N", "Al", "Al", "Al", "N", "Al", "N", "Al", "N", "Al", "N", "Al", "N", "Al", "N", "Al", "N", "Al", "N", "Al", "N", "Al", "N", "Al", "N", "Al", "N", "Al", "N", "Al", "N", "Al", "N", "Al", "N", "Al", "N", "Al", "N", "Al", "N", "Al", "N", "Al", "Al", "N", "N", "N", "N", "Al", "Al", "Al", "Al", "N", "N", "N", "N", "Al", "Al", "B", "B", "Ni", "Ni", "Ni", "Ni", "B", "B", "Ni", "Ni", "B", "B", "Ni", "Ni", "B", "B", "Ni", "Ni", "Ni", "Ni", "B", "B", "Ni", "Ni", "B", "B", "Ni", "Ni", "B", "B", "Ni", "Ni", "Ni", "Ni", "B", "B"], "cartesian_positions_angstrom": [[-5.354, 2.927, -15.638], [-2.193, 0.406, -15.563], [-0.954, 2.09, -15.246], [-4.052, 4.614, -15.222], [-2.869, 2.876, -14.962], [-5.904, 0.409, -14.924], [-5.883, 2.062, -13.833], [-2.843, 4.611, -13.73], [-1.019, 3.764, -13.756], [-4.006, 1.218, -13.501], [-4.68, 3.683, -13.448], [-1.519, 1.31, -13.295], [-2.959, 2.789, -12.644], [-0.105, 2.74, -12.379], [-3.12, 0.1, -11.357], [-0.05, 5.067, -11.364], [-3.066, 3.153, -11.18], [-0.01, 3.152, -11.014], [-4.686, 0.641, -10.383], [-1.581, 0.624, -10.323], [-4.618, 2.516, -10.292], [-1.579, 2.494, -10.239], [-4.668, 5.005, -8.562], [-1.563, 4.994, -8.53], [-4.646, 3.105, -8.516], [-1.565, 3.101, -8.481], [-6.214, 0.61, -7.639], [-3.12, 0.612, -7.635], [-6.207, 2.509, -7.62], [-3.112, 2.508, -7.599], [0.001, 0.018, -5.836], [0.002, 3.092, -5.83], [-3.109, 0.018, -5.834], [-3.108, 3.094, -5.819], [-1.553, 2.501, -4.931], [-1.553, 0.602, -4.931], [-4.659, 2.501, -4.931], [-4.659, 0.602, -4.931], [-4.659, 0.014, -3.138], [-4.659, 3.089, -3.138], [-1.553, 0.014, -3.138], [-1.553, 3.089, -3.138], [0.0, 2.501, -2.242], [0.0, 0.602, -2.242], [-3.106, 2.501, -2.242], [-3.106, 0.602, -2.242], [-3.106, 0.014, -0.448], [-3.106, 3.089, -0.448], [0.0, 0.014, -0.448], [0.0, 3.089, -0.448], [-4.659, 2.501, 0.448], [-4.659, 0.602, 0.448], [-1.553, 2.501, 0.448], [-1.553, 0.602, 0.448], [-1.553, 0.014, 2.242], [-1.553, 3.089, 2.242], [-4.659, 0.014, 2.242], [-4.659, 3.089, 2.242], [-3.106, 2.501, 3.138], [-3.106, 0.602, 3.138], [0.0, 2.501, 3.138], [0.0, 0.602, 3.138], [0.0, 0.014, 4.931], [0.0, 3.089, 4.931], [-3.106, 0.014, 4.931], [-3.106, 3.089, 4.931], [-1.55, 2.505, 5.834], [-1.551, 0.607, 5.82], [-4.66, 2.505, 5.837], [-4.661, 0.605, 5.831], [-1.546, 4.995, 7.6], [-4.663, 4.996, 7.62], [-1.538, 3.099, 7.636], [-4.656, 3.097, 7.64], [-3.094, 0.615, 8.482], [-0.012, 0.619, 8.518], [-3.095, 2.508, 8.532], [-6.202, 2.519, 8.564], [-3.079, 4.982, 10.242], [-0.039, 5.005, 10.294], [-3.077, 3.112, 10.325], [-6.184, 3.13, 10.384], [-4.648, 0.667, 11.017], [-1.591, 0.668, 11.182], [-4.607, 2.582, 11.367], [-1.538, 2.59, 11.359], [-4.552, 0.257, 12.382], [-1.696, 0.306, 12.645], [-3.137, 3.803, 13.298], [-6.187, 1.204, 13.451], [-0.649, 3.712, 13.504], [-3.637, 1.284, 13.759], [-1.813, 2.132, 13.734], [-4.984, 4.558, 13.839], [-4.961, 2.905, 14.928], [-1.785, 0.398, 14.965], [-0.602, 2.136, 15.224], [-3.7, 4.586, 15.249], [-2.46, 2.904, 15.568], [-5.51, 0.453, 15.643], [-5.599, 2.21, 16.711], [-2.498, 4.676, 16.694], [-3.748, 1.336, 17.171], [-0.651, 3.822, 17.139], [-4.342, 3.837, 17.206], [-1.233, 1.36, 17.199], [-2.499, 2.968, 17.621], [-5.601, 0.484, 17.644], [-5.64, 2.224, 18.761], [-2.535, 4.711, 18.752], [-4.403, 0.539, 19.088], [-1.303, 3.026, 19.065], [-3.173, 2.227, 19.399], [-0.069, 4.714, 19.39], [-0.103, 2.976, 20.506], [-3.206, 0.487, 20.53], [-4.472, 3.854, 20.949], [-1.364, 1.357, 20.942], [-5.055, 1.342, 21.014], [-1.958, 3.83, 20.982], [-3.209, 2.198, 21.456], [-0.107, 4.704, 21.44]]}}, {"contact_face": "(001)", "contact_strains_percent": [1.9, -0.9], "area_angstrom2": 61.8, "formula": "Al72B44N72Ni57", "electron_barrier_eV": 2.89, "hole_barrier_eV": 2.72, "interface_energy_J_per_m2": 2.32, "k_mesh": [4, 4, 1], "largest_force_eV_per_angstrom": 0.067, "relaxation_settled": true, "thickest_mixed_layer_angstrom": 0.0, "contact_atoms": 101, "contact_atoms_over_3.6_angstrom_from_the_semiconductors": 68, "structure_from_the_learned_potential": {"lattice_angstrom": [[6.212, 4.974, 0.0], [-6.212, 4.974, 0.0], [-0.472, 3.021, 38.395]], "species": ["Ni", "Ni", "Ni", "Ni", "B", "B", "B", "B", "Ni", "Ni", "Ni", "Ni", "Ni", "B", "B", "B", "B", "Ni", "Ni", "Ni", "Ni", "Ni", "Ni", "B", "B", "Ni", "B", "Ni", "B", "Al", "N", "Al", "Al", "Al", "N", "N", "N", "N", "Al", "Al", "N", "N", "N", "Al", "Al", "Al", "N", "N", "Al", "Al", "Al", "N", "N", "N", "N", "N", "N", "Al", "Al", "Al", "Al", "Al", "N", "Al", "N", "Al", "N", "Al", "N", "Al", "N", "Al", "N", "Al", "N", "Al", "N", "Al", "N", "Al", "N", "Al", "N", "Al", "N", "Al", "N", "Al", "N", "Al", "N", "Al", "N", "Al", "N", "Al", "N", "Al", "N", "Al", "N", "Al", "N", "Al", "N", "Al", "N", "Al", "N", "Al", "N", "Al", "N", "Al", "N", "Al", "N", "Al", "N", "Al", "N", "Al", "N", "Al", "N", "Al", "N", "Al", "N", "Al", "N", "Al", "N", "Al", "N", "Al", "N", "Al", "N", "Al", "N", "Al", "Al", "Al", "Al", "N", "N", "N", "N", "N", "N", "N", "Al", "Al", "Al", "Al", "N", "Al", "Al", "Al", "N", "N", "N", "Al", "N", "N", "N", "Al", "N", "Al", "N", "Al", "Al", "B", "B", "Ni", "B", "B", "Ni", "Ni", "Ni", "Ni", "Ni", "Ni", "B", "B", "B", "Ni", "B", "Ni", "Ni", "Ni", "Ni", "B", "B", "B", "B", "Ni", "Ni", "Ni", "Ni", "B", "B", "B", "B", "Ni", "Ni", "Ni", "Ni", "Ni", "Ni", "Ni", "Ni", "B", "B", "B", "B", "Ni", "Ni", "Ni", "Ni", "B", "B", "B", "B", "Ni", "Ni", "Ni", "Ni", "B", "B", "B", "B", "Ni", "Ni", "Ni", "Ni", "Ni", "Ni", "Ni", "Ni", "B", "B", "B", "B"], "cartesian_positions_angstrom": [[-0.494, 7.078, -15.796], [4.144, 5.788, -15.768], [-3.591, 4.57, -15.776], [0.995, 3.305, -15.66], [-0.959, 2.527, -15.52], [0.684, 8.723, -15.478], [-2.504, 6.301, -15.445], [2.195, 4.982, -15.428], [-1.14, 4.723, -15.346], [0.384, 0.893, -15.268], [2.011, 7.061, -15.194], [3.56, 3.343, -15.16], [-2.247, 3.019, -14.032], [0.499, 7.531, -13.99], [-1.18, 1.331, -13.919], [1.959, 3.77, -13.89], [-2.69, 5.08, -13.866], [0.722, 5.406, -13.802], [-3.914, 6.715, -13.78], [-0.809, 9.21, -13.655], [3.246, 5.296, -13.583], [-4.59, 4.363, -13.57], [-1.409, 6.722, -13.526], [-1.059, 4.634, -13.396], [0.432, 0.93, -13.3], [0.13, 2.962, -13.212], [3.356, 3.288, -12.734], [2.165, 7.181, -12.678], [0.185, 7.895, -12.386], [-3.139, 4.902, -11.298], [3.162, 3.177, -11.252], [-0.013, 4.936, -11.25], [3.101, 5.108, -11.206], [0.02, 0.08, -11.192], [0.019, 3.085, -11.183], [-3.166, 3.044, -11.15], [-0.004, 8.104, -10.996], [-1.592, 5.562, -10.385], [1.574, 2.509, -10.371], [-1.549, 2.506, -10.359], [-4.617, 5.591, -10.332], [4.675, 5.594, -10.323], [1.511, 5.566, -10.306], [-1.595, 7.444, -10.28], [1.568, 7.446, -10.183], [-1.562, 4.973, -8.532], [1.57, 3.069, -8.555], [-1.554, 3.084, -8.545], [4.66, 4.986, -8.514], [-4.647, 4.995, -8.507], [1.543, 4.959, -8.5], [-1.567, 8.054, -8.518], [1.551, 8.071, -8.451], [-0.012, 5.569, -7.635], [3.103, 5.571, -7.632], [0.002, 0.6, -7.634], [-3.098, 5.574, -7.626], [0.002, 2.498, -7.641], [-3.111, 7.467, -7.611], [3.121, 7.472, -7.604], [-0.013, 7.469, -7.598], [-0.003, 4.983, -5.825], [0.002, 3.085, -5.845], [-3.104, 4.986, -5.821], [-3.101, 3.088, -5.824], [3.106, 4.987, -5.822], [3.104, 3.089, -5.831], [0.0, 0.017, -5.824], [-0.005, 8.064, -5.824], [-1.553, 2.501, -4.931], [4.659, 5.576, -4.931], [1.553, 7.475, -4.931], [1.553, 5.576, -4.931], [1.553, 2.501, -4.931], [-4.659, 5.576, -4.931], [-1.553, 7.475, -4.931], [-1.553, 5.576, -4.931], [1.553, 4.988, -3.138], [1.553, 3.089, -3.138], [-1.553, 4.988, -3.138], [-1.553, 3.089, -3.138], [4.659, 4.988, -3.138], [-1.553, 8.062, -3.138], [-4.659, 4.988, -3.138], [1.553, 8.062, -3.138], [0.0, 2.501, -2.242], [0.0, 0.602, -2.242], [-3.106, 2.501, -2.242], [3.106, 5.576, -2.242], [3.106, 2.501, -2.242], [-3.106, 5.576, -2.242], [0.0, 7.475, -2.242], [0.0, 5.576, -2.242], [3.106, 4.988, -0.448], [3.106, 3.089, -0.448], [0.0, 4.988, -0.448], [0.0, 3.089, -0.448], [0.0, 0.014, -0.448], [0.0, 8.062, -0.448], [-3.106, 4.988, -0.448], [-3.106, 3.089, -0.448], [1.553, 2.501, 0.448], [-4.659, 5.576, 0.448], [-1.553, 2.501, 0.448], [4.659, 5.576, 0.448], [-1.553, 7.475, 0.448], [-1.553, 5.576, 0.448], [1.553, 7.475, 0.448], [1.553, 5.576, 0.448], [4.659, 4.988, 2.242], [-1.553, 8.062, 2.242], [1.553, 4.988, 2.242], [1.553, 3.089, 2.242], [-4.659, 4.988, 2.242], [1.553, 8.062, 2.242], [-1.553, 4.988, 2.242], [-1.553, 3.089, 2.242], [3.106, 2.501, 3.138], [-3.106, 5.576, 3.138], [0.0, 2.501, 3.138], [0.0, 0.602, 3.138], [0.0, 7.475, 3.138], [0.0, 5.576, 3.138], [-3.106, 2.501, 3.138], [3.106, 5.576, 3.138], [0.0, 0.014, 4.931], [0.0, 8.062, 4.931], [3.106, 4.988, 4.931], [3.106, 3.089, 4.931], [-3.106, 4.988, 4.931], [-3.106, 3.089, 4.931], [0.0, 4.988, 4.931], [0.0, 3.089, 4.931], [-1.551, 7.476, 5.826], [-1.554, 5.576, 5.836], [1.553, 2.502, 5.819], [-4.66, 5.578, 5.828], [1.552, 7.473, 5.818], [1.552, 5.576, 5.827], [-1.553, 2.5, 5.825], [4.661, 5.575, 5.838], [-4.663, 4.984, 7.605], [1.552, 4.987, 7.61], [-1.551, 4.986, 7.62], [4.665, 4.986, 7.628], [1.554, 8.063, 7.618], [1.551, 3.088, 7.623], [-1.545, 8.061, 7.636], [-1.553, 3.086, 7.635], [3.101, 5.569, 8.511], [-3.118, 5.58, 8.515], [0.002, 5.582, 8.523], [-3.108, 7.48, 8.505], [3.096, 7.46, 8.503], [0.005, 2.486, 8.51], [0.014, 7.478, 8.518], [0.017, 0.587, 8.544], [-3.169, 4.981, 10.271], [0.046, 4.976, 10.294], [3.109, 4.988, 10.311], [3.119, 3.099, 10.313], [0.001, 3.109, 10.312], [-3.149, 3.106, 10.317], [0.005, 9.96, 10.35], [0.037, 8.054, 10.361], [4.661, 5.607, 11.093], [-1.571, 5.56, 11.1], [-1.565, 2.481, 11.156], [1.559, 5.541, 11.199], [-1.552, 7.502, 11.207], [-4.653, 5.694, 11.235], [1.56, 2.65, 11.244], [1.566, 7.392, 11.252], [-1.694, 5.117, 12.437], [-4.594, 5.804, 12.73], [4.467, 5.565, 13.08], [3.251, 7.269, 13.174], [-1.44, 8.451, 13.219], [1.963, 5.595, 13.216], [-1.213, 3.152, 13.465], [-2.703, 6.841, 13.506], [0.35, 9.338, 13.583], [-3.337, 4.344, 13.623], [1.347, 3.01, 13.709], [3.126, 3.947, 13.714], [1.624, 7.643, 13.755], [0.068, 1.426, 13.764], [-0.244, 6.886, 13.837], [-1.465, 5.17, 14.06], [0.162, 4.723, 15.05], [-4.504, 5.961, 15.086], [3.208, 7.196, 15.118], [-1.529, 8.641, 15.154], [1.259, 6.435, 15.251], [2.79, 2.74, 15.407], [-0.184, 0.249, 15.452], [-1.792, 3.994, 15.444], [2.568, 4.801, 15.544], [-0.438, 2.282, 15.607], [1.096, 8.462, 15.691], [-2.006, 6.099, 15.739], [-3.633, 6.508, 16.836], [1.032, 5.291, 16.796], [-0.488, 8.979, 16.853], [-2.038, 2.784, 16.809], [-3.254, 4.432, 17.154], [1.399, 3.201, 17.108], [-0.143, 6.916, 17.2], [4.502, 5.661, 17.071], [0.745, 0.695, 17.385], [-0.796, 4.429, 17.372], [3.841, 3.182, 17.398], [2.316, 6.899, 17.39], [1.112, 8.551, 17.716], [-0.456, 2.341, 17.677], [-2.006, 6.071, 17.739], [2.646, 4.841, 17.648], [-3.601, 6.551, 18.878], [1.073, 5.31, 18.868], [-0.483, 9.042, 18.883], [-2.028, 2.837, 18.858], [-2.22, 4.908, 19.16], [2.452, 3.676, 19.113], [0.898, 7.384, 19.161], [-0.663, 1.184, 19.12], [-4.189, 4.144, 19.45], [0.482, 2.91, 19.413], [-1.069, 6.634, 19.449], [3.572, 5.432, 19.401], [2.092, 2.56, 20.585], [0.556, 6.265, 20.624], [5.196, 5.057, 20.575], [-2.566, 3.777, 20.595], [0.823, 0.904, 20.921], [-0.736, 4.627, 20.889], [3.91, 3.415, 20.808], [2.361, 7.117, 20.962], [-2.893, 5.846, 21.151], [1.764, 4.627, 21.182], [0.208, 8.322, 21.171], [-1.335, 2.131, 21.136], [-4.18, 4.194, 21.487], [0.502, 2.95, 21.458], [-1.056, 6.68, 21.458], [3.592, 5.468, 21.476]]}, "structure_relaxed_in_r2scan": {"lattice_angstrom": [[6.212, 4.974, 0.0], [-6.212, 4.974, 0.0], [-0.481, 2.99, 38.393]], "species": ["Ni", "Ni", "Ni", "Ni", "B", "B", "B", "B", "Ni", "Ni", "Ni", "Ni", "Ni", "B", "B", "B", "B", "Ni", "Ni", "Ni", "Ni", "Ni", "Ni", "B", "B", "Ni", "B", "Ni", "B", "Al", "N", "Al", "Al", "Al", "N", "N", "N", "N", "Al", "Al", "N", "N", "N", "Al", "Al", "Al", "N", "N", "Al", "Al", "Al", "N", "N", "N", "N", "N", "N", "Al", "Al", "Al", "Al", "Al", "N", "Al", "N", "Al", "N", "Al", "N", "Al", "N", "Al", "N", "Al", "N", "Al", "N", "Al", "N", "Al", "N", "Al", "N", "Al", "N", "Al", "N", "Al", "N", "Al", "N", "Al", "N", "Al", "N", "Al", "N", "Al", "N", "Al", "N", "Al", "N", "Al", "N", "Al", "N", "Al", "N", "Al", "N", "Al", "N", "Al", "N", "Al", "N", "Al", "N", "Al", "N", "Al", "N", "Al", "N", "Al", "N", "Al", "N", "Al", "N", "Al", "N", "Al", "N", "Al", "N", "Al", "N", "Al", "N", "Al", "Al", "Al", "Al", "N", "N", "N", "N", "N", "N", "N", "Al", "Al", "Al", "Al", "N", "Al", "Al", "Al", "N", "N", "N", "Al", "N", "N", "N", "Al", "N", "Al", "N", "Al", "Al", "B", "B", "Ni", "B", "B", "Ni", "Ni", "Ni", "Ni", "Ni", "Ni", "B", "B", "B", "Ni", "B", "Ni", "Ni", "Ni", "Ni", "B", "B", "B", "B", "Ni", "Ni", "Ni", "Ni", "B", "B", "B", "B", "Ni", "Ni", "Ni", "Ni", "Ni", "Ni", "Ni", "Ni", "B", "B", "B", "B", "Ni", "Ni", "Ni", "Ni", "B", "B", "B", "B", "Ni", "Ni", "Ni", "Ni", "B", "B", "B", "B", "Ni", "Ni", "Ni", "Ni", "Ni", "Ni", "Ni", "Ni", "B", "B", "B", "B"], "cartesian_positions_angstrom": [[-0.476, 7.102, -15.789], [4.173, 5.836, -15.753], [-3.572, 4.602, -15.77], [1.028, 3.349, -15.663], [-0.908, 2.565, -15.494], [0.702, 8.753, -15.46], [-2.469, 6.32, -15.434], [2.243, 5.004, -15.409], [-1.117, 4.748, -15.322], [0.423, 0.939, -15.242], [2.03, 7.062, -15.17], [3.581, 3.361, -15.13], [-2.224, 3.029, -14.037], [0.505, 7.546, -14.002], [-1.164, 1.336, -13.893], [1.963, 3.78, -13.856], [-2.665, 5.1, -13.834], [0.755, 5.414, -13.766], [-3.881, 6.727, -13.759], [-0.767, 9.245, -13.631], [3.276, 5.278, -13.571], [-4.554, 4.359, -13.575], [-1.372, 6.729, -13.52], [-1.049, 4.66, -13.377], [0.469, 0.939, -13.284], [0.14, 2.958, -13.225], [3.349, 3.286, -12.738], [2.185, 7.191, -12.684], [0.174, 7.901, -12.404], [-3.135, 4.905, -11.325], [3.156, 3.189, -11.241], [-0.013, 4.944, -11.25], [3.089, 5.122, -11.216], [0.002, 0.09, -11.199], [0.012, 3.099, -11.166], [-3.167, 3.053, -11.116], [-0.007, 8.112, -11.004], [-1.593, 5.569, -10.374], [1.57, 2.511, -10.385], [-1.554, 2.512, -10.36], [-4.623, 5.594, -10.338], [4.664, 5.603, -10.305], [1.503, 5.576, -10.286], [-1.6, 7.45, -10.291], [1.563, 7.455, -10.19], [-1.565, 4.978, -8.548], [1.568, 3.072, -8.549], [-1.556, 3.089, -8.531], [4.654, 4.989, -8.523], [-4.65, 5.0, -8.527], [1.54, 4.962, -8.508], [-1.568, 8.056, -8.513], [1.544, 8.076, -8.447], [-0.015, 5.57, -7.629], [3.099, 5.574, -7.625], [-0.001, 0.602, -7.632], [-3.102, 5.575, -7.625], [0.0, 2.501, -7.648], [-3.114, 7.469, -7.618], [3.116, 7.477, -7.61], [-0.016, 7.471, -7.602], [-0.004, 4.983, -5.832], [0.002, 3.085, -5.839], [-3.104, 4.987, -5.831], [-3.102, 3.089, -5.818], [3.106, 4.988, -5.829], [3.104, 3.089, -5.826], [0.001, 0.018, -5.834], [-0.006, 8.065, -5.818], [-1.553, 2.501, -4.931], [4.659, 5.576, -4.931], [1.553, 7.475, -4.931], [1.553, 5.576, -4.931], [1.553, 2.501, -4.931], [-4.659, 5.576, -4.931], [-1.553, 7.475, -4.931], [-1.553, 5.576, -4.931], [1.553, 4.988, -3.138], [1.553, 3.089, -3.138], [-1.553, 4.988, -3.138], [-1.553, 3.089, -3.138], [4.659, 4.988, -3.138], [-1.553, 8.062, -3.138], [-4.659, 4.988, -3.138], [1.553, 8.062, -3.138], [0.0, 2.501, -2.242], [0.0, 0.602, -2.242], [-3.106, 2.501, -2.242], [3.106, 5.576, -2.242], [3.106, 2.501, -2.242], [-3.106, 5.576, -2.242], [0.0, 7.475, -2.242], [0.0, 5.576, -2.242], [3.106, 4.988, -0.448], [3.106, 3.089, -0.448], [0.0, 4.988, -0.448], [0.0, 3.089, -0.448], [0.0, 0.014, -0.448], [0.0, 8.062, -0.448], [-3.106, 4.988, -0.448], [-3.106, 3.089, -0.448], [1.553, 2.501, 0.448], [-4.659, 5.576, 0.448], [-1.553, 2.501, 0.448], [4.659, 5.576, 0.448], [-1.553, 7.475, 0.448], [-1.553, 5.576, 0.448], [1.553, 7.475, 0.448], [1.553, 5.576, 0.448], [4.659, 4.988, 2.242], [-1.553, 8.062, 2.242], [1.553, 4.988, 2.242], [1.553, 3.089, 2.242], [-4.659, 4.988, 2.242], [1.553, 8.062, 2.242], [-1.553, 4.988, 2.242], [-1.553, 3.089, 2.242], [3.106, 2.501, 3.138], [-3.106, 5.576, 3.138], [0.0, 2.501, 3.138], [0.0, 0.602, 3.138], [0.0, 7.475, 3.138], [0.0, 5.576, 3.138], [-3.106, 2.501, 3.138], [3.106, 5.576, 3.138], [0.0, 0.014, 4.931], [0.0, 8.062, 4.931], [3.106, 4.988, 4.931], [3.106, 3.089, 4.931], [-3.106, 4.988, 4.931], [-3.106, 3.089, 4.931], [0.0, 4.988, 4.931], [0.0, 3.089, 4.931], [-1.551, 7.476, 5.835], [-1.554, 5.576, 5.831], [1.552, 2.502, 5.826], [-4.659, 5.577, 5.823], [1.552, 7.473, 5.827], [1.551, 5.576, 5.821], [-1.554, 2.5, 5.833], [4.662, 5.574, 5.832], [-4.664, 4.987, 7.614], [1.549, 4.992, 7.617], [-1.555, 4.988, 7.628], [4.662, 4.99, 7.636], [1.55, 8.066, 7.615], [1.547, 3.092, 7.616], [-1.548, 8.063, 7.632], [-1.558, 3.087, 7.629], [3.098, 5.577, 8.502], [-3.119, 5.583, 8.514], [-0.003, 5.587, 8.515], [-3.114, 7.485, 8.516], [3.092, 7.466, 8.519], [0.001, 2.491, 8.518], [0.011, 7.482, 8.531], [0.016, 0.593, 8.536], [-3.168, 4.984, 10.286], [0.044, 4.984, 10.303], [3.099, 5.001, 10.321], [3.108, 3.11, 10.298], [-0.01, 3.118, 10.293], [-3.149, 3.111, 10.314], [0.0, 9.966, 10.361], [0.032, 8.064, 10.346], [4.654, 5.618, 11.082], [-1.569, 5.573, 11.11], [-1.564, 2.488, 11.172], [1.554, 5.561, 11.177], [-1.558, 7.522, 11.204], [-4.655, 5.701, 11.221], [1.546, 2.655, 11.242], [1.559, 7.408, 11.278], [-1.71, 5.167, 12.469], [-4.597, 5.792, 12.727], [4.502, 5.515, 13.083], [3.289, 7.248, 13.168], [-1.399, 8.432, 13.2], [1.997, 5.554, 13.245], [-1.154, 3.15, 13.458], [-2.655, 6.841, 13.501], [0.413, 9.304, 13.566], [-3.289, 4.324, 13.591], [1.378, 2.923, 13.642], [3.145, 3.908, 13.762], [1.664, 7.63, 13.716], [0.076, 1.391, 13.778], [-0.199, 6.841, 13.835], [-1.423, 5.145, 14.08], [0.217, 4.691, 15.049], [-4.454, 5.929, 15.074], [3.261, 7.19, 15.094], [-1.485, 8.621, 15.139], [1.324, 6.418, 15.206], [2.81, 2.742, 15.391], [-0.153, 0.246, 15.409], [-1.744, 3.979, 15.432], [2.608, 4.796, 15.59], [-0.402, 2.273, 15.616], [1.124, 8.437, 15.688], [-1.982, 6.097, 15.736], [-3.637, 6.52, 16.823], [1.026, 5.305, 16.792], [-0.471, 8.99, 16.834], [-2.037, 2.798, 16.8], [-3.253, 4.45, 17.188], [1.406, 3.227, 17.173], [-0.145, 6.948, 17.255], [4.511, 5.68, 17.108], [0.742, 0.71, 17.363], [-0.797, 4.437, 17.362], [3.842, 3.188, 17.366], [2.312, 6.896, 17.343], [1.126, 8.567, 17.701], [-0.452, 2.362, 17.673], [-2.007, 6.095, 17.734], [2.656, 4.861, 17.662], [-3.623, 6.577, 18.868], [1.054, 5.336, 18.867], [-0.495, 9.065, 18.869], [-2.06, 2.836, 18.85], [-2.258, 4.923, 19.144], [2.401, 3.695, 19.128], [0.853, 7.404, 19.159], [-0.711, 1.195, 19.113], [-4.21, 4.15, 19.459], [0.445, 2.91, 19.438], [-1.095, 6.634, 19.465], [3.542, 5.436, 19.425], [2.092, 2.545, 20.595], [0.562, 6.266, 20.63], [5.193, 5.043, 20.581], [-2.557, 3.771, 20.594], [0.819, 0.912, 20.953], [-0.739, 4.638, 20.927], [3.905, 3.417, 20.84], [2.365, 7.137, 20.999], [-2.894, 5.837, 21.131], [1.758, 4.613, 21.16], [0.207, 8.324, 21.141], [-1.34, 2.122, 21.125], [-4.178, 4.212, 21.488], [0.496, 2.96, 21.474], [-1.05, 6.694, 21.467], [3.584, 5.475, 21.492]]}}], "notes_on_the_results": {"notes": ["the search could add or remove atoms at the chemical potentials given, as if from a reservoir, and the interface energy includes what that gained; had the two crystals been their only source, with pure elements left over, the same cells would give 2.20 J/m², or less if those elements reacted in turn"]}, "run_times": ["structure search with the learned potential PET-MAD, 2 runs (122 to 245 atoms): 1,046 to 1,732 s each on 16 vCPUs (AMD EPYC).", "r²SCAN relaxation in our DFT code, 2 runs (122 to 245 atoms): 163 to 423 s each on 16 vCPUs (Intel Xeon).", "r²SCAN single point in our DFT code (122 atoms): 715 s on 16 vCPUs (Intel Xeon).", "r²SCAN single point in our DFT code (245 atoms): 377 s on 16 vCPUs (Intel Xeon)."]}